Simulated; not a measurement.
{"material": "amorphous La₀.₇Si₀.₃O₁.₆₅ on GaN", "family": "amorphous insulators on GaN and silicon carbide", "design": {"channel": "GaN", "host": "La", "guest": "Si", "share": 0.3, "nitrogen": 0}, "what": "one periodic stack of amorphous La₀.₇Si₀.₃O₁.₆₅ and GaN(0001), with two interfaces", "formula": "Ga120La28H18N120O75Si12", "method": "Quenched from the melt with the learned potential PET-MAD, and partly relaxed in r²SCAN with the channel's inner planes held. The barriers use this stack's line-up, HSE06 edges for the channel, and dielectric-dependent PBE0 edges for the vibrating glass. The channel is two mirrored halves, whose backs are capped with hydrogen and face each other across a gap.", "check_against_measurements": {"summary": "Barriers for holes were compared with 18 photoemission values from three groups, mostly of simple oxides on GaN. A change of insulator within one group's values was 0.63 eV off, against 1.03 eV for predicting no change, but among the metal oxides alone it was hardly better than predicting no change. Barriers for electrons failed the same check (1.6 eV off, no better than no change), and oxynitrides, the interface's own dipole and the other properties are unchecked.", "properties": {"barrier for holes": {"bar": "missed, with an error in a change of 0.63 eV, where 0.5 was allowed and predicting no change gives 1.03", "least_change_taken_as_resolved": "0.65 eV"}}, "failed": {"barrier for electrons": "an error in a change of 1.63 eV, against a bar of 0.50 and 1.60 for predicting no change"}}, "known_limit": "Against 12 measured cases on GaN and SiC, ten of this method's conduction edges were within about 0.8 eV, as often high as low. MgO's was about 3 eV too low, and that of an oxide of Al and Ti 1.5 eV too high. So a change in the barrier for electrons between insulators was no better than predicting none.", "caveats": ["By our own rule, a cell is partly crystallised if its cations' strongest Bragg peak is over half a perfect crystal's. Glassy ones have 0.15 to 0.4 of it, and some lie between.", "The hybrid's gaps of these glasses can miss those of real films by about 2 eV either way. Silica's is 9.9 eV against a measured 8.9 (Afanas'ev and Stesmans, 2000), and MgO's barriers on GaN are 2.3 eV for holes and 0.1 for electrons, against a measured 1.2 and 2.8 (Supardan and colleagues, 2019)."], "against_photoemission": "This very pair wasn't compared. In the check's La₂O₃ on GaN, the barrier for holes is 0.97 eV below one group's measured value. This design may miss by another amount.", "quench_ps": 13.8, "partly_crystallised": false, "strongest_bragg_peak_of_the_cations": 0.326, "barriers_ev": {"electrons": 2.965, "holes": -0.086}, "r2scan_gap_at_one_k_point_ev": 1.67, "largest_force_left_ev_angstrom": 0.099, "structure_from_learned_potential": {"lattice_angstrom": [[9.567, 5.524, 0.0], [-9.567, 5.524, 0.0], [0.0, 0.0, 47.308]], "sites_fractional": [["Ga", 0.0015, 0.4973, 0.5928], ["Ga", 0.1619, 0.8267, 0.5943], ["Ga", 0.002, 0.0056, 0.5897], ["Ga", 0.1652, 0.3332, 0.5925], ["Ga", 0.3293, 0.665, 0.5923], ["Ga", 0.3339, 0.1716, 0.593], ["Ga", 0.4991, 0.502, 0.5951], ["Ga", 0.6763, 0.8357, 0.5963], ["Ga", 0.5002, 1.0, 0.5868], ["Ga", 0.6593, 0.3302, 0.5953], ["Ga", 0.8293, 0.661, 0.5832], ["Ga", 0.8329, 0.1665, 0.5949], ["N", 0.1644, 0.666, 0.5784], ["N", 0.3292, 0.9972, 0.5814], ["N", 0.169, 0.1693, 0.5775], ["N", 0.3324, 0.501, 0.5799], ["N", 0.5037, 0.8323, 0.5814], ["N", 0.4994, 0.3363, 0.5796], ["N", 0.6655, 0.668, 0.5788], ["N", 0.8325, 0.0013, 0.5794], ["N", 0.6651, 0.1679, 0.5794], ["N", 0.8317, 0.494, 0.5799], ["N", 0.9989, 0.8319, 0.5795], ["N", 0.9982, 0.3317, 0.5793], ["Ga", 0.1662, 0.6663, 0.5378], ["Ga", 0.3315, 0.0001, 0.538], ["Ga", 0.1677, 0.1682, 0.5372], ["Ga", 0.333, 0.4993, 0.5385], ["Ga", 0.5009, 0.8317, 0.5381], ["Ga", 0.5003, 0.3343, 0.5386], ["Ga", 0.6634, 0.6667, 0.5373], ["Ga", 0.8323, 0.0004, 0.5383], ["Ga", 0.6685, 0.1686, 0.5378], ["Ga", 0.8332, 0.4962, 0.5373], ["Ga", 0.0021, 0.8352, 0.537], ["Ga", 0.0, 0.3325, 0.5383], ["N", 0.0, 0.5, 0.5247], ["N", 0.1667, 0.8333, 0.5247], ["N", 0.0, 0.0, 0.5247], ["N", 0.1667, 0.3333, 0.5247], ["N", 0.3333, 0.6667, 0.5247], ["N", 0.3333, 0.1667, 0.5247], ["N", 0.5, 0.5, 0.5247], ["N", 0.6667, 0.8333, 0.5247], ["N", 0.5, 0.0, 0.5247], ["N", 0.6667, 0.3333, 0.5247], ["N", 0.8333, 0.6667, 0.5247], ["N", 0.8333, 0.1667, 0.5247], ["Ga", 0.0, 0.5, 0.4833], ["Ga", 0.1667, 0.8333, 0.4833], ["Ga", 0.0, 0.0, 0.4833], ["Ga", 0.1667, 0.3333, 0.4833], ["Ga", 0.3333, 0.6667, 0.4833], ["Ga", 0.3333, 0.1667, 0.4833], ["Ga", 0.5, 0.5, 0.4833], ["Ga", 0.6667, 0.8333, 0.4833], ["Ga", 0.5, 0.0, 0.4833], ["Ga", 0.6667, 0.3333, 0.4833], ["Ga", 0.8333, 0.6667, 0.4833], ["Ga", 0.8333, 0.1667, 0.4833], ["N", 0.1667, 0.6667, 0.4697], ["N", 0.3333, 1.0, 0.4697], ["N", 0.1667, 0.1667, 0.4697], ["N", 0.3333, 0.5, 0.4697], ["N", 0.5, 0.8333, 0.4697], ["N", 0.5, 0.3333, 0.4697], ["N", 0.6667, 0.6667, 0.4697], ["N", 0.8333, 1.0, 0.4697], ["N", 0.6667, 0.1667, 0.4697], ["N", 0.8333, 0.5, 0.4697], ["N", 0.0, 0.8333, 0.4697], ["N", 1.0, 0.3333, 0.4697], ["Ga", 0.1667, 0.6667, 0.4284], ["Ga", 0.3333, 1.0, 0.4284], ["Ga", 0.1667, 0.1667, 0.4284], ["Ga", 0.3333, 0.5, 0.4284], ["Ga", 0.5, 0.8333, 0.4284], ["Ga", 0.5, 0.3333, 0.4284], ["Ga", 0.6667, 0.6667, 0.4284], ["Ga", 0.8333, 1.0, 0.4284], ["Ga", 0.6667, 0.1667, 0.4284], ["Ga", 0.8333, 0.5, 0.4284], ["Ga", 0.0, 0.8333, 0.4284], ["Ga", 1.0, 0.3333, 0.4284], ["N", 0.0, 0.5, 0.4149], ["N", 0.1667, 0.8333, 0.4149], ["N", 0.0, 0.0, 0.4149], ["N", 0.1667, 0.3333, 0.4149], ["N", 0.3333, 0.6667, 0.4149], ["N", 0.3333, 0.1667, 0.4149], ["N", 0.5, 0.5, 0.4149], ["N", 0.6667, 0.8333, 0.4149], ["N", 0.5, 0.0, 0.4149], ["N", 0.6667, 0.3333, 0.4149], ["N", 0.8333, 0.6667, 0.4149], ["N", 0.8333, 0.1667, 0.4149], ["Ga", 0.0, 0.5, 0.3735], ["Ga", 0.1667, 0.8333, 0.3735], ["Ga", 0.0, 0.0, 0.3735], ["Ga", 0.1667, 0.3333, 0.3735], ["Ga", 0.3333, 0.6667, 0.3735], ["Ga", 0.3333, 0.1667, 0.3735], ["Ga", 0.5, 0.5, 0.3735], ["Ga", 0.6667, 0.8333, 0.3735], ["Ga", 0.5, 0.0, 0.3735], ["Ga", 0.6667, 0.3333, 0.3735], ["Ga", 0.8333, 0.6667, 0.3735], ["Ga", 0.8333, 0.1667, 0.3735], ["N", 0.1667, 0.6667, 0.36], ["N", 0.3333, 1.0, 0.36], ["N", 0.1667, 0.1667, 0.36], ["N", 0.3333, 0.5, 0.36], ["N", 0.5, 0.8333, 0.36], ["N", 0.5, 0.3333, 0.36], ["N", 0.6667, 0.6667, 0.36], ["N", 0.8333, 1.0, 0.36], ["N", 0.6667, 0.1667, 0.36], ["N", 0.8333, 0.5, 0.36], ["N", 0.0, 0.8333, 0.36], ["N", 1.0, 0.3333, 0.36], ["H", 0.3333, 1.0, 0.3384], ["H", 0.1667, 0.1667, 0.3384], ["H", 0.3333, 0.5, 0.3384], ["H", 0.5, 0.8333, 0.3384], ["H", 0.6667, 0.6667, 0.3384], ["H", 0.6667, 0.1667, 0.3384], ["H", 0.8333, 0.5, 0.3384], ["H", 0.0, 0.8333, 0.3384], ["H", 1.0, 0.3333, 0.3384], ["Ga", 0.006, 0.5008, 0.0001], ["Ga", 0.1698, 0.8331, 0.0098], ["Ga", 0.0064, 0.0014, 0.0015], ["Ga", 0.1649, 0.3268, 0.998], ["Ga", 0.337, 0.6602, 0.9995], ["Ga", 0.3343, 0.1679, 0.9993], ["Ga", 0.5063, 0.5028, 0.0], ["Ga", 0.6748, 0.8372, 0.9965], ["Ga", 0.5026, 0.9974, 0.0031], ["Ga", 0.6655, 0.331, 0.0031], ["Ga", 0.8385, 0.6661, 0.9978], ["Ga", 0.8338, 0.1716, 0.0001], ["N", 0.1727, 0.6664, 0.0138], ["N", 0.3356, 0.002, 0.0147], ["N", 0.1718, 0.1668, 0.0141], ["N", 0.3336, 0.4948, 0.0131], ["N", 0.503, 0.8285, 0.0122], ["N", 0.4992, 0.3331, 0.0141], ["N", 0.6749, 0.6716, 0.0125], ["N", 0.8375, 0.0035, 0.0126], ["N", 0.6671, 0.1649, 0.0154], ["N", 0.8373, 0.4991, 0.0126], ["N", 0.0011, 0.8307, 0.0146], ["N", 0.0038, 0.3352, 0.0134], ["Ga", 0.1675, 0.6639, 0.0561], ["Ga", 0.3357, 0.0033, 0.0565], ["Ga", 0.1679, 0.1676, 0.055], ["Ga", 0.3331, 0.4982, 0.0544], ["Ga", 0.501, 0.8316, 0.0545], ["Ga", 0.4993, 0.3337, 0.0552], ["Ga", 0.6678, 0.6679, 0.0541], ["Ga", 0.8329, 0.0002, 0.0543], ["Ga", 0.6679, 0.1669, 0.056], ["Ga", 0.8342, 0.5007, 0.0547], ["Ga", 0.9973, 0.8328, 0.0562], ["Ga", 0.0009, 0.333, 0.0547], ["N", 0.0, 0.5, 0.0684], ["N", 0.1667, 0.8333, 0.0684], ["N", 0.0, 0.0, 0.0684], ["N", 0.1667, 0.3333, 0.0684], ["N", 0.3333, 0.6667, 0.0684], ["N", 0.3333, 0.1667, 0.0684], ["N", 0.5, 0.5, 0.0684], ["N", 0.6667, 0.8333, 0.0684], ["N", 0.5, 0.0, 0.0684], ["N", 0.6667, 0.3333, 0.0684], ["N", 0.8333, 0.6667, 0.0684], ["N", 0.8333, 0.1667, 0.0684], ["Ga", 0.0, 0.5, 0.1098], ["Ga", 0.1667, 0.8333, 0.1098], ["Ga", 0.0, 0.0, 0.1098], ["Ga", 0.1667, 0.3333, 0.1098], ["Ga", 0.3333, 0.6667, 0.1098], ["Ga", 0.3333, 0.1667, 0.1098], ["Ga", 0.5, 0.5, 0.1098], ["Ga", 0.6667, 0.8333, 0.1098], ["Ga", 0.5, 0.0, 0.1098], ["Ga", 0.6667, 0.3333, 0.1098], ["Ga", 0.8333, 0.6667, 0.1098], ["Ga", 0.8333, 0.1667, 0.1098], ["N", 0.1667, 0.6667, 0.1233], ["N", 0.3333, 1.0, 0.1233], ["N", 0.1667, 0.1667, 0.1233], ["N", 0.3333, 0.5, 0.1233], ["N", 0.5, 0.8333, 0.1233], ["N", 0.5, 0.3333, 0.1233], ["N", 0.6667, 0.6667, 0.1233], ["N", 0.8333, 1.0, 0.1233], ["N", 0.6667, 0.1667, 0.1233], ["N", 0.8333, 0.5, 0.1233], ["N", 0.0, 0.8333, 0.1233], ["N", 1.0, 0.3333, 0.1233], ["Ga", 0.1667, 0.6667, 0.1647], ["Ga", 0.3333, 1.0, 0.1647], ["Ga", 0.1667, 0.1667, 0.1647], ["Ga", 0.3333, 0.5, 0.1647], ["Ga", 0.5, 0.8333, 0.1647], ["Ga", 0.5, 0.3333, 0.1647], ["Ga", 0.6667, 0.6667, 0.1647], ["Ga", 0.8333, 1.0, 0.1647], ["Ga", 0.6667, 0.1667, 0.1647], ["Ga", 0.8333, 0.5, 0.1647], ["Ga", 0.0, 0.8333, 0.1647], ["Ga", 1.0, 0.3333, 0.1647], ["N", 0.0, 0.5, 0.1782], ["N", 0.1667, 0.8333, 0.1782], ["N", 0.0, 0.0, 0.1782], ["N", 0.1667, 0.3333, 0.1782], ["N", 0.3333, 0.6667, 0.1782], ["N", 0.3333, 0.1667, 0.1782], ["N", 0.5, 0.5, 0.1782], ["N", 0.6667, 0.8333, 0.1782], ["N", 0.5, 0.0, 0.1782], ["N", 0.6667, 0.3333, 0.1782], ["N", 0.8333, 0.6667, 0.1782], ["N", 0.8333, 0.1667, 0.1782], ["Ga", 0.0, 0.5, 0.2196], ["Ga", 0.1667, 0.8333, 0.2196], ["Ga", 0.0, 0.0, 0.2196], ["Ga", 0.1667, 0.3333, 0.2196], ["Ga", 0.3333, 0.6667, 0.2196], ["Ga", 0.3333, 0.1667, 0.2196], ["Ga", 0.5, 0.5, 0.2196], ["Ga", 0.6667, 0.8333, 0.2196], ["Ga", 0.5, 0.0, 0.2196], ["Ga", 0.6667, 0.3333, 0.2196], ["Ga", 0.8333, 0.6667, 0.2196], ["Ga", 0.8333, 0.1667, 0.2196], ["N", 0.1667, 0.6667, 0.2331], ["N", 0.3333, 1.0, 0.2331], ["N", 0.1667, 0.1667, 0.2331], ["N", 0.3333, 0.5, 0.2331], ["N", 0.5, 0.8333, 0.2331], ["N", 0.5, 0.3333, 0.2331], ["N", 0.6667, 0.6667, 0.2331], ["N", 0.8333, 1.0, 0.2331], ["N", 0.6667, 0.1667, 0.2331], ["N", 0.8333, 0.5, 0.2331], ["N", 0.0, 0.8333, 0.2331], ["N", 1.0, 0.3333, 0.2331], ["H", 0.3333, 1.0, 0.2547], ["H", 0.1667, 0.1667, 0.2547], ["H", 0.3333, 0.5, 0.2547], ["H", 0.5, 0.8333, 0.2547], ["H", 0.6667, 0.6667, 0.2547], ["H", 0.6667, 0.1667, 0.2547], ["H", 0.8333, 0.5, 0.2547], ["H", 0.0, 0.8333, 0.2547], ["H", 1.0, 0.3333, 0.2547], ["O", 0.3208, 0.3361, 0.8177], ["O", 0.4207, 0.754, 0.7652], ["O", 0.2484, 0.7889, 0.7978], ["Si", 0.1546, 0.6546, 0.6452], ["La", 0.2297, 0.7832, 0.8528], ["Si", 0.6282, 0.4509, 0.8821], ["O", 0.0246, 0.5074, 0.632], ["O", 0.1686, 0.6352, 0.6784], ["La", 0.497, 0.278, 0.7447], ["O", 0.1209, 0.7756, 0.6326], ["O", 0.4256, 0.5573, 0.6881], ["O", 0.5346, 0.9817, 0.7951], ["La", 0.8129, 0.3188, 0.6628], ["La", 0.1895, 0.3885, 0.6883], ["O", 0.7171, 0.1148, 0.8472], ["O", 0.359, 0.156, 0.9594], ["O", 0.8183, 0.176, 0.6321], ["La", 0.8574, 0.0698, 0.8129], ["O", 0.9433, 0.501, 0.7462], ["O", 0.7469, 0.4876, 0.9067], ["O", 0.7576, 0.9315, 0.7716], ["O", 0.7133, 0.9819, 0.897], ["O", 0.6465, 0.1444, 0.6961], ["O", 0.6441, 0.219, 0.7646], ["La", 0.6162, 0.2228, 0.8137], ["O", 0.2171, 0.1933, 0.8641], ["O", 0.9403, 0.263, 0.7587], ["La", 0.8301, 0.3703, 0.9316], ["La", 0.1367, 0.914, 0.785], ["La", 0.6429, 0.0338, 0.7443], ["O", 0.6473, 0.331, 0.6331], ["O", 0.0368, 0.0142, 0.628], ["O", 0.5475, 0.5942, 0.8179], ["Si", 0.5052, 0.1577, 0.952], ["O", 0.1582, 0.4845, 0.9152], ["O", 0.4963, 0.6716, 0.9065], ["La", 0.5237, 0.6336, 0.7342], ["La", 0.5067, 0.7769, 0.6639], ["La", 0.541, 0.4151, 0.6676], ["O", 0.4021, 0.4589, 0.7701], ["O", 0.872, 0.6757, 0.9597], ["O", 0.6085, 0.3357, 0.8587], ["La", 0.0845, 0.8578, 0.9364], ["Si", 0.8525, 0.8754, 0.7568], ["La", 0.9044, 0.0668, 0.9374], ["O", 0.9558, 0.3368, 0.7034], ["O", 0.4287, 0.9123, 0.8793], ["O", 0.7897, 0.8607, 0.8362], ["O", 0.5471, 0.1514, 0.9198], ["O", 0.7971, 0.5594, 0.6719], ["O", 0.3135, 0.183, 0.6312], ["O", 0.1509, 0.2957, 0.96], ["Si", 0.9899, 0.3907, 0.7359], ["Si", 0.1622, 0.1616, 0.641], ["O", 0.038, 0.3071, 0.8168], ["O", 0.8341, 0.4458, 0.8132], ["La", 0.1763, 0.0359, 0.7123], ["O", 0.1203, 0.5513, 0.8469], ["O", 0.525, 0.8224, 0.7115], ["O", 0.6365, 0.3011, 0.9645], ["O", 0.9367, 0.1159, 0.8646], ["Si", 0.1791, 0.5925, 0.9405], ["Si", 0.2481, 0.1784, 0.831], ["O", 0.9097, 0.871, 0.9118], ["La", 0.8906, 0.778, 0.6501], ["Si", 0.4116, 0.8181, 0.7957], ["Si", 0.4769, 0.0638, 0.6931], ["La", 0.3406, 0.4268, 0.9318], ["O", 0.303, 0.6806, 0.6307], ["O", 0.0297, 0.9952, 0.9636], ["O", 0.5229, 0.5179, 0.9617], ["O", 0.4275, 0.1812, 0.6905], ["La", 0.995, 0.9329, 0.865], ["Si", 0.4629, 0.4525, 0.8007], ["O", 0.3169, 0.6276, 0.9602], ["O", 0.8725, 0.2592, 0.8944], ["O", 0.8766, 0.7686, 0.7774], ["O", 0.6804, 0.6072, 0.8695], ["La", 0.8714, 0.6379, 0.7193], ["O", 0.4114, 0.9322, 0.672], ["O", 0.6928, 0.8607, 0.9575], ["O", 0.7045, 0.8334, 0.6343], ["O", 0.5156, 0.5369, 0.6322], ["O", 0.1553, 0.3007, 0.631], ["O", 0.1212, 0.817, 0.7383], ["O", 0.4143, 0.7492, 0.826], ["O", 0.2468, 0.2794, 0.7226], ["La", 0.4026, 0.1276, 0.8817], ["O", 0.6165, 0.4865, 0.7198], ["O", 0.7714, 0.7848, 0.7292], ["O", 0.1799, 0.9339, 0.8904], ["O", 0.4161, 0.0058, 0.7257], ["O", 0.9896, 0.8445, 0.6891], ["La", 0.783, 0.6254, 0.8197], ["O", 0.2826, 0.129, 0.765], ["Si", 0.7946, 0.1147, 0.8761], ["La", 0.0387, 0.5002, 0.7987], ["La", 0.2725, 0.7485, 0.7246], ["O", 0.2158, 0.7426, 0.928], ["O", 0.0247, 0.7833, 0.8333], ["La", 0.4892, 0.8682, 0.9229], ["O", 0.0984, 0.0818, 0.8151], ["O", 0.0374, 0.5257, 0.9605], ["O", 0.3435, 0.1037, 0.8297], ["O", 0.5688, 0.3947, 0.7946], ["O", 0.143, 0.1583, 0.6743], ["O", 0.4884, 0.0115, 0.9647], ["O", 0.0066, 0.0094, 0.7509], ["La", 0.6988, 0.6717, 0.9287], ["La", 0.1082, 0.3627, 0.864], ["O", 0.478, 0.3821, 0.8989], ["La", 0.1644, 0.2635, 0.7664], ["La", 0.5715, 0.7502, 0.8574], ["O", 0.1646, 0.48, 0.7374], ["O", 0.8272, 0.193, 0.9616]]}, "structure_after_r2scan": {"lattice_angstrom": [[9.567, 5.524, 0.0], [-9.567, 5.524, 0.0], [0.0, 0.0, 47.308]], "sites_fractional": [["Ga", 0.0007, 0.4973, 0.5934], ["Ga", 0.1614, 0.8275, 0.5943], ["Ga", 0.0008, 0.0055, 0.5899], ["Ga", 0.1647, 0.3333, 0.5924], ["Ga", 0.3281, 0.6647, 0.5924], ["Ga", 0.3329, 0.1715, 0.5932], ["Ga", 0.4983, 0.5016, 0.5946], ["Ga", 0.6749, 0.8351, 0.5965], ["Ga", 0.4998, 0.0008, 0.5886], ["Ga", 0.6587, 0.3304, 0.5957], ["Ga", 0.829, 0.6618, 0.584], ["Ga", 0.8324, 0.1669, 0.5956], ["N", 0.1632, 0.6661, 0.5784], ["N", 0.3289, 0.9976, 0.5812], ["N", 0.1682, 0.1692, 0.5773], ["N", 0.3312, 0.5012, 0.5795], ["N", 0.5022, 0.8327, 0.5814], ["N", 0.4985, 0.3352, 0.5794], ["N", 0.6656, 0.6685, 0.5784], ["N", 0.8318, 0.0017, 0.5794], ["N", 0.6642, 0.1677, 0.5796], ["N", 0.8317, 0.4949, 0.58], ["N", 0.9989, 0.8327, 0.5791], ["N", 0.9978, 0.3325, 0.5794], ["Ga", 0.1659, 0.6661, 0.538], ["Ga", 0.3318, 0.0002, 0.5385], ["Ga", 0.1677, 0.1682, 0.5374], ["Ga", 0.3328, 0.4994, 0.5386], ["Ga", 0.5008, 0.8322, 0.5387], ["Ga", 0.5001, 0.334, 0.5388], ["Ga", 0.6638, 0.667, 0.5375], ["Ga", 0.8322, 0.0006, 0.5387], ["Ga", 0.6681, 0.1683, 0.5384], ["Ga", 0.8332, 0.4964, 0.5379], ["Ga", 0.0019, 0.8351, 0.5373], ["Ga", 0.9998, 0.3326, 0.5387], ["N", 0.0, 0.5, 0.5247], ["N", 0.1667, 0.8333, 0.5247], ["N", 0.0, 0.0, 0.5247], ["N", 0.1667, 0.3333, 0.5247], ["N", 0.3333, 0.6667, 0.5247], ["N", 0.3333, 0.1667, 0.5247], ["N", 0.5, 0.5, 0.5247], ["N", 0.6667, 0.8333, 0.5247], ["N", 0.5, 0.0, 0.5247], ["N", 0.6667, 0.3333, 0.5247], ["N", 0.8333, 0.6667, 0.5247], ["N", 0.8333, 0.1667, 0.5247], ["Ga", 0.0, 0.5, 0.4833], ["Ga", 0.1667, 0.8333, 0.4833], ["Ga", 0.0, 0.0, 0.4833], ["Ga", 0.1667, 0.3333, 0.4833], ["Ga", 0.3333, 0.6667, 0.4833], ["Ga", 0.3333, 0.1667, 0.4833], ["Ga", 0.5, 0.5, 0.4833], ["Ga", 0.6667, 0.8333, 0.4833], ["Ga", 0.5, 0.0, 0.4833], ["Ga", 0.6667, 0.3333, 0.4833], ["Ga", 0.8333, 0.6667, 0.4833], ["Ga", 0.8333, 0.1667, 0.4833], ["N", 0.1667, 0.6667, 0.4697], ["N", 0.3333, 1.0, 0.4697], ["N", 0.1667, 0.1667, 0.4697], ["N", 0.3333, 0.5, 0.4697], ["N", 0.5, 0.8333, 0.4697], ["N", 0.5, 0.3333, 0.4697], ["N", 0.6667, 0.6667, 0.4697], ["N", 0.8333, 1.0, 0.4697], ["N", 0.6667, 0.1667, 0.4697], ["N", 0.8333, 0.5, 0.4697], ["N", 0.0, 0.8333, 0.4697], ["N", 1.0, 0.3333, 0.4697], ["Ga", 0.1667, 0.6667, 0.4284], ["Ga", 0.3333, 1.0, 0.4284], ["Ga", 0.1667, 0.1667, 0.4284], ["Ga", 0.3333, 0.5, 0.4284], ["Ga", 0.5, 0.8333, 0.4284], ["Ga", 0.5, 0.3333, 0.4284], ["Ga", 0.6667, 0.6667, 0.4284], ["Ga", 0.8333, 1.0, 0.4284], ["Ga", 0.6667, 0.1667, 0.4284], ["Ga", 0.8333, 0.5, 0.4284], ["Ga", 0.0, 0.8333, 0.4284], ["Ga", 1.0, 0.3333, 0.4284], ["N", 0.0, 0.5, 0.4149], ["N", 0.1667, 0.8333, 0.4149], ["N", 0.0, 0.0, 0.4149], ["N", 0.1667, 0.3333, 0.4149], ["N", 0.3333, 0.6667, 0.4149], ["N", 0.3333, 0.1667, 0.4149], ["N", 0.5, 0.5, 0.4149], ["N", 0.6667, 0.8333, 0.4149], ["N", 0.5, 0.0, 0.4149], ["N", 0.6667, 0.3333, 0.4149], ["N", 0.8333, 0.6667, 0.4149], ["N", 0.8333, 0.1667, 0.4149], ["Ga", 0.0, 0.5, 0.3735], ["Ga", 0.1667, 0.8333, 0.3735], ["Ga", 0.0, 0.0, 0.3735], ["Ga", 0.1667, 0.3333, 0.3735], ["Ga", 0.3333, 0.6667, 0.3735], ["Ga", 0.3333, 0.1667, 0.3735], ["Ga", 0.5, 0.5, 0.3735], ["Ga", 0.6667, 0.8333, 0.3735], ["Ga", 0.5, 0.0, 0.3735], ["Ga", 0.6667, 0.3333, 0.3735], ["Ga", 0.8333, 0.6667, 0.3735], ["Ga", 0.8333, 0.1667, 0.3735], ["N", 0.1667, 0.6667, 0.36], ["N", 0.3333, 1.0, 0.36], ["N", 0.1667, 0.1667, 0.36], ["N", 0.3333, 0.5, 0.36], ["N", 0.5, 0.8333, 0.36], ["N", 0.5, 0.3333, 0.36], ["N", 0.6667, 0.6667, 0.36], ["N", 0.8333, 1.0, 0.36], ["N", 0.6667, 0.1667, 0.36], ["N", 0.8333, 0.5, 0.36], ["N", 0.0, 0.8333, 0.36], ["N", 1.0, 0.3333, 0.36], ["H", 0.3333, 1.0, 0.3384], ["H", 0.1667, 0.1667, 0.3384], ["H", 0.3333, 0.5, 0.3384], ["H", 0.5, 0.8333, 0.3384], ["H", 0.6667, 0.6667, 0.3384], ["H", 0.6667, 0.1667, 0.3384], ["H", 0.8333, 0.5, 0.3384], ["H", 0.0, 0.8333, 0.3384], ["H", 1.0, 0.3333, 0.3384], ["Ga", 0.0026, 0.5, 0.0007], ["Ga", 0.1687, 0.8336, 0.0091], ["Ga", 0.0037, 0.0026, 0.0008], ["Ga", 0.1641, 0.3279, 0.9979], ["Ga", 0.3343, 0.6598, 0.9997], ["Ga", 0.3322, 0.1682, 0.9994], ["Ga", 0.5031, 0.5024, 0.9994], ["Ga", 0.6721, 0.8371, 0.9964], ["Ga", 0.5016, 0.9978, 0.003], ["Ga", 0.663, 0.3304, 0.003], ["Ga", 0.8352, 0.6653, 0.9974], ["Ga", 0.8326, 0.1721, 0.9998], ["N", 0.1704, 0.6665, 0.0142], ["N", 0.3345, 0.0022, 0.0149], ["N", 0.1697, 0.1665, 0.0142], ["N", 0.3323, 0.4956, 0.0134], ["N", 0.5007, 0.8286, 0.0125], ["N", 0.4975, 0.3336, 0.0142], ["N", 0.6723, 0.6712, 0.0124], ["N", 0.8351, 0.0036, 0.0128], ["N", 0.6659, 0.1652, 0.0155], ["N", 0.8343, 0.4987, 0.013], ["N", 0.9996, 0.8312, 0.0141], ["N", 0.0026, 0.3354, 0.0137], ["Ga", 0.1674, 0.6643, 0.0559], ["Ga", 0.3354, 0.0031, 0.0562], ["Ga", 0.1675, 0.1675, 0.0547], ["Ga", 0.3329, 0.4981, 0.0542], ["Ga", 0.5008, 0.8316, 0.0542], ["Ga", 0.4989, 0.3339, 0.0549], ["Ga", 0.6674, 0.6678, 0.0537], ["Ga", 0.8326, 0.0003, 0.054], ["Ga", 0.6678, 0.167, 0.0558], ["Ga", 0.8336, 0.5006, 0.0545], ["Ga", 0.997, 0.8329, 0.0556], ["Ga", 0.0007, 0.3328, 0.0545], ["N", 0.0, 0.5, 0.0684], ["N", 0.1667, 0.8333, 0.0684], ["N", 0.0, 0.0, 0.0684], ["N", 0.1667, 0.3333, 0.0684], ["N", 0.3333, 0.6667, 0.0684], ["N", 0.3333, 0.1667, 0.0684], ["N", 0.5, 0.5, 0.0684], ["N", 0.6667, 0.8333, 0.0684], ["N", 0.5, 0.0, 0.0684], ["N", 0.6667, 0.3333, 0.0684], ["N", 0.8333, 0.6667, 0.0684], ["N", 0.8333, 0.1667, 0.0684], ["Ga", 0.0, 0.5, 0.1098], ["Ga", 0.1667, 0.8333, 0.1098], ["Ga", 0.0, 0.0, 0.1098], ["Ga", 0.1667, 0.3333, 0.1098], ["Ga", 0.3333, 0.6667, 0.1098], ["Ga", 0.3333, 0.1667, 0.1098], ["Ga", 0.5, 0.5, 0.1098], ["Ga", 0.6667, 0.8333, 0.1098], ["Ga", 0.5, 0.0, 0.1098], ["Ga", 0.6667, 0.3333, 0.1098], ["Ga", 0.8333, 0.6667, 0.1098], ["Ga", 0.8333, 0.1667, 0.1098], ["N", 0.1667, 0.6667, 0.1233], ["N", 0.3333, 1.0, 0.1233], ["N", 0.1667, 0.1667, 0.1233], ["N", 0.3333, 0.5, 0.1233], ["N", 0.5, 0.8333, 0.1233], ["N", 0.5, 0.3333, 0.1233], ["N", 0.6667, 0.6667, 0.1233], ["N", 0.8333, 1.0, 0.1233], ["N", 0.6667, 0.1667, 0.1233], ["N", 0.8333, 0.5, 0.1233], ["N", 0.0, 0.8333, 0.1233], ["N", 1.0, 0.3333, 0.1233], ["Ga", 0.1667, 0.6667, 0.1647], ["Ga", 0.3333, 1.0, 0.1647], ["Ga", 0.1667, 0.1667, 0.1647], ["Ga", 0.3333, 0.5, 0.1647], ["Ga", 0.5, 0.8333, 0.1647], ["Ga", 0.5, 0.3333, 0.1647], ["Ga", 0.6667, 0.6667, 0.1647], ["Ga", 0.8333, 1.0, 0.1647], ["Ga", 0.6667, 0.1667, 0.1647], ["Ga", 0.8333, 0.5, 0.1647], ["Ga", 0.0, 0.8333, 0.1647], ["Ga", 1.0, 0.3333, 0.1647], ["N", 0.0, 0.5, 0.1782], ["N", 0.1667, 0.8333, 0.1782], ["N", 0.0, 0.0, 0.1782], ["N", 0.1667, 0.3333, 0.1782], ["N", 0.3333, 0.6667, 0.1782], ["N", 0.3333, 0.1667, 0.1782], ["N", 0.5, 0.5, 0.1782], ["N", 0.6667, 0.8333, 0.1782], ["N", 0.5, 0.0, 0.1782], ["N", 0.6667, 0.3333, 0.1782], ["N", 0.8333, 0.6667, 0.1782], ["N", 0.8333, 0.1667, 0.1782], ["Ga", 0.0, 0.5, 0.2196], ["Ga", 0.1667, 0.8333, 0.2196], ["Ga", 0.0, 0.0, 0.2196], ["Ga", 0.1667, 0.3333, 0.2196], ["Ga", 0.3333, 0.6667, 0.2196], ["Ga", 0.3333, 0.1667, 0.2196], ["Ga", 0.5, 0.5, 0.2196], ["Ga", 0.6667, 0.8333, 0.2196], ["Ga", 0.5, 0.0, 0.2196], ["Ga", 0.6667, 0.3333, 0.2196], ["Ga", 0.8333, 0.6667, 0.2196], ["Ga", 0.8333, 0.1667, 0.2196], ["N", 0.1667, 0.6667, 0.2331], ["N", 0.3333, 1.0, 0.2331], ["N", 0.1667, 0.1667, 0.2331], ["N", 0.3333, 0.5, 0.2331], ["N", 0.5, 0.8333, 0.2331], ["N", 0.5, 0.3333, 0.2331], ["N", 0.6667, 0.6667, 0.2331], ["N", 0.8333, 1.0, 0.2331], ["N", 0.6667, 0.1667, 0.2331], ["N", 0.8333, 0.5, 0.2331], ["N", 0.0, 0.8333, 0.2331], ["N", 1.0, 0.3333, 0.2331], ["H", 0.3333, 1.0, 0.2547], ["H", 0.1667, 0.1667, 0.2547], ["H", 0.3333, 0.5, 0.2547], ["H", 0.5, 0.8333, 0.2547], ["H", 0.6667, 0.6667, 0.2547], ["H", 0.6667, 0.1667, 0.2547], ["H", 0.8333, 0.5, 0.2547], ["H", 0.0, 0.8333, 0.2547], ["H", 1.0, 0.3333, 0.2547], ["O", 0.3063, 0.3314, 0.8169], ["O", 0.4158, 0.7594, 0.7649], ["O", 0.2248, 0.7742, 0.7946], ["Si", 0.1519, 0.6574, 0.6451], ["La", 0.2162, 0.7852, 0.8517], ["Si", 0.6194, 0.4505, 0.8817], ["O", 0.022, 0.5086, 0.6326], ["O", 0.1713, 0.6484, 0.6783], ["La", 0.4876, 0.2803, 0.7437], ["O", 0.1175, 0.777, 0.6321], ["O", 0.4219, 0.5588, 0.6858], ["O", 0.5037, 0.9838, 0.7941], ["La", 0.8066, 0.3178, 0.6642], ["La", 0.1881, 0.3889, 0.6871], ["O", 0.7, 0.1077, 0.8469], ["O", 0.3529, 0.1516, 0.9601], ["O", 0.8191, 0.1789, 0.6325], ["La", 0.849, 0.0733, 0.8132], ["O", 0.9726, 0.5325, 0.7436], ["O", 0.7417, 0.4887, 0.9056], ["O", 0.7486, 0.947, 0.7714], ["O", 0.6953, 0.9768, 0.8969], ["O", 0.639, 0.1527, 0.6976], ["O", 0.6338, 0.2195, 0.7637], ["La", 0.6023, 0.2233, 0.8128], ["O", 0.2058, 0.1962, 0.8647], ["O", 0.9541, 0.2951, 0.761], ["La", 0.8235, 0.3733, 0.9314], ["La", 0.1186, 0.9139, 0.7849], ["La", 0.6102, 0.0199, 0.7444], ["O", 0.6473, 0.3337, 0.6332], ["O", 0.0332, 0.0139, 0.6278], ["O", 0.5285, 0.5903, 0.8196], ["Si", 0.4994, 0.1563, 0.952], ["O", 0.1422, 0.486, 0.9163], ["O", 0.4817, 0.6687, 0.9068], ["La", 0.5009, 0.6284, 0.7329], ["La", 0.5001, 0.7862, 0.6638], ["La", 0.5401, 0.4228, 0.6683], ["O", 0.3897, 0.4659, 0.7708], ["O", 0.8604, 0.6715, 0.9594], ["O", 0.5957, 0.3344, 0.8584], ["La", 0.0712, 0.8573, 0.9355], ["Si", 0.8368, 0.8837, 0.7562], ["La", 0.8881, 0.0619, 0.9357], ["O", 0.9559, 0.342, 0.7037], ["O", 0.4109, 0.9097, 0.8801], ["O", 0.7757, 0.8593, 0.8362], ["O", 0.5371, 0.1502, 0.9197], ["O", 0.7938, 0.5611, 0.6731], ["O", 0.3095, 0.1811, 0.631], ["O", 0.1522, 0.3001, 0.9603], ["Si", 0.0015, 0.4068, 0.7352], ["Si", 0.1591, 0.161, 0.6409], ["O", 0.0239, 0.3067, 0.819], ["O", 0.8183, 0.4468, 0.812], ["La", 0.1714, 0.039, 0.7125], ["O", 0.1081, 0.5533, 0.8483], ["O", 0.4959, 0.8186, 0.7105], ["O", 0.6312, 0.2998, 0.9647], ["O", 0.9222, 0.1132, 0.8664], ["Si", 0.1684, 0.5933, 0.9419], ["Si", 0.2336, 0.1771, 0.8316], ["O", 0.8942, 0.8684, 0.9115], ["La", 0.8858, 0.7781, 0.6505], ["Si", 0.3928, 0.8174, 0.7948], ["Si", 0.4718, 0.0718, 0.69], ["La", 0.331, 0.4312, 0.9303], ["O", 0.2987, 0.6804, 0.6304], ["O", 0.0191, 0.9973, 0.963], ["O", 0.5119, 0.516, 0.9613], ["O", 0.4249, 0.1913, 0.6884], ["La", 0.9811, 0.9303, 0.8644], ["Si", 0.4489, 0.4524, 0.801], ["O", 0.3068, 0.6247, 0.9609], ["O", 0.8512, 0.2542, 0.8948], ["O", 0.8572, 0.7727, 0.7765], ["O", 0.6687, 0.6074, 0.8697], ["La", 0.8589, 0.6481, 0.7208], ["O", 0.4332, 0.9623, 0.6644], ["O", 0.6855, 0.8598, 0.9577], ["O", 0.702, 0.8351, 0.6341], ["O", 0.5148, 0.5368, 0.6311], ["O", 0.1541, 0.3009, 0.6305], ["O", 0.1029, 0.8245, 0.7385], ["O", 0.4008, 0.7553, 0.8254], ["O", 0.2514, 0.2859, 0.7221], ["La", 0.3909, 0.1288, 0.8817], ["O", 0.6088, 0.4926, 0.7203], ["O", 0.7502, 0.7932, 0.729], ["O", 0.1654, 0.9326, 0.8907], ["O", 0.3897, 0.9979, 0.7205], ["O", 0.9749, 0.8482, 0.6897], ["La", 0.7672, 0.6262, 0.8191], ["O", 0.2725, 0.128, 0.7649], ["Si", 0.7774, 0.1107, 0.8761], ["La", 0.0242, 0.4981, 0.7993], ["La", 0.244, 0.7391, 0.7276], ["O", 0.2068, 0.7467, 0.9312], ["O", 0.0097, 0.7814, 0.8323], ["La", 0.4734, 0.8659, 0.9225], ["O", 0.0831, 0.081, 0.8158], ["O", 0.0269, 0.5254, 0.9618], ["O", 0.3253, 0.0982, 0.8306], ["O", 0.5562, 0.3972, 0.7941], ["O", 0.1372, 0.1583, 0.6739], ["O", 0.4875, 0.0123, 0.9649], ["O", 0.9941, 0.0146, 0.7505], ["La", 0.6871, 0.6691, 0.9276], ["La", 0.0918, 0.3619, 0.865], ["O", 0.4718, 0.3827, 0.8995], ["La", 0.159, 0.266, 0.7663], ["La", 0.5587, 0.7524, 0.8571], ["O", 0.1763, 0.4863, 0.7345], ["O", 0.8249, 0.1945, 0.9619]]}, "definitions": "The barrier for holes is the channel's valence edge less the insulator's, and that for electrons is the insulator's conduction edge less the channel's. By our own rule, the glass's valence edge passes over one filled level for every 20 anions, which in oxides usually puts it 0.2 to 0.7 eV under the highest, and with nitrogen can put it further. Its conduction edge passes over up to as many empty levels that are spread over fewer than ten atoms.", "run_times": ["r²SCAN and HSE06 on the channel's crystal (4 atoms): 11 s on 16 vCPUs (Intel Xeon).", "melt, quench and vibrations of the glass with PET-MAD, 6 runs (98 atoms): 1,743 to 2,119 s each on 4 vCPUs (AMD EPYC).", "r²SCAN relaxation of the glass in the DFT code, 6 runs (98 atoms): 202 to 848 s each on 16 vCPUs (AMD EPYC, Intel Xeon).", "levels of the glass in the DFT code, once with HSE06 and twice with dielectric-dependent PBE0, 6 runs (98 atoms): 207 to 514 s each on 16 vCPUs (AMD EPYC).", "melt and quench of the insulator on the channel with PET-MAD, 10 runs (283 atoms): 1,240 to 1,668 s each on 16 vCPUs (AMD EPYC).", "r²SCAN relaxation of the stack in the DFT code, 10 runs (373 atoms): 466 to 1,004 s each on 16 vCPUs (AMD EPYC, Intel Xeon)."]}